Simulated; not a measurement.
{"formula": "WFeSi", "space_group": "F-43m", "property": "band gap", "method": {"name": "HSE06, without phonons or spin–orbit coupling, but for the values that name the coupling", "program": "dft", "known_error": "In our tests on eight compounds of Cr, Fe, Co or Ni without moments, HSE06's gap was always wider than the measured one, by 0.5 to 2.3 eV, about as much as it lay above plain r²SCAN's."}, "notes": ["The change that spin–orbit coupling makes to the gap is from HSE06 made self-consistent with it.", "The remaining notes are on the crystal's structure and ground state.", "r²SCAN puts the magnetic metals Cr, Fe and Co too low in energy beside many of their compounds, so one that has been made can seem unstable, most of all where that element is among its competing phases."], "values": {"band_gap_eV": 0.59, "gap_type": "indirect", "valence_top_at": "L", "conduction_bottom_at": "X", "least_direct_gap_eV": 1.43, "least_direct_gap_at": "X", "band_gap_with_spin_orbit_eV": 0.58, "least_direct_gap_with_spin_orbit_eV": 1.29}, "structure": {"cell": {"a": 5.512}, "sites": [["W", "4a", 0, 0, 0], ["Fe", "4c", 0.25, 0.25, 0.25], ["Si", "4b", 0.5, 0.5, 0.5]], "relaxed_in": "r²SCAN", "starting_structure": "a calculated one from the Materials Project"}, "ground_state": {"method": "r²SCAN", "program": "dft", "energy_above_hull_meV_per_atom": 97, "band_gap_eV": 0.17, "band_gap_with_spin_orbit_eV": 0.18, "magnetic_order": "none"}, "notes_on_the_results": {"notes": ["The remaining notes are on the crystal's structure and ground state.", "The crystal lies 97 meV per atom above another structure of this formula, one from our own calculations in space group Cmcm."]}, "run_times": {"this_property": ["HSE06 single point with band energies, 2 runs (3 atoms): 3 s (5×5×5 k-mesh, bands at 2 k-points) and 9 s (7×7×7 k-mesh, bands at 3 k-points) on 16 vCPUs (Intel Xeon).", "HSE06+SOC single point with band energies (3 atoms, 5×5×5 k-mesh, bands at 2 k-points): 22 s on 16 vCPUs (Intel Xeon Platinum 8488C).", "Together these used 9.1 vCPU-minutes."]}}